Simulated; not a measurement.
{"formula": "C20H22CuO4", "space_group": "P-1", "property": "relaxed structure and formation energy", "method": {"name": "r²SCAN+rVV10", "program": "dft", "known_error": "On molecular and organic crystals with hydrogen in our tests, none with a Hubbard U, it put 14 formation energies 0.1 eV per atom below their measured enthalpies, and made volumes 5% too small, on average. Its competing phases and elements may have used any of our builds. Put on one zero, their energies agreed within 0.13 meV per atom in nine of ten, but about one magnetic run in fifty ended in another state."}, "notes": ["The hull is built from a list of measured and predicted phases of these elements, in the same method. Most of those were relaxed by a learned potential and then loosely by DFT, which in a few left the potential's cell as it was.", "In our tests the cohesive energies of 22 transition metals missed by 0.4 eV per atom on average, and a compound carries its elements' errors in proportion.", "The formation energy leaves out zero-point energy, which matters with so much hydrogen.", "The cohesive energy is relative to free atoms, and not to free molecules.", "An organic compound can lie far above the hull and still keep, since its bonds change only over high barriers.", "The groups are judged by their atoms' distances, and leave out bonds to metals.", "A label such as H1 counts that element's sites, in the structure's order.", "The formation energy is relative to fcc Cu, H₂ molecules, graphite and O₂ molecules.", "Our list of phases has no other structure of this formula, so none was compared.", "r²SCAN binds monovalent Cu in oxides too weakly against divalent Cu and the metal, by about 0.1 eV for each Cu atom in our test against measurement. So it makes Cu₂O unstable against CuO and Cu, though the real one is stable.", "Without a U, the gap in r²SCAN+rVV10 of a compound with moments on an open d shell can be several times too narrow.", "r²SCAN+rVV10 can choose the wrong magnetic order, or give one to a crystal that really has none."], "caution": "Some of these results are doubtful; see the notes after them.", "values": {"formation_energy_eV_per_atom": -0.185, "energy_above_hull_meV_per_atom": 184, "cohesive_energy_eV_per_atom": 4.89, "band_gap_eV": 1.87, "gap_is_direct": false, "least_direct_gap_eV": 1.89, "density_g_per_cm3": 1.53, "volume_Å3_per_atom": 8.99, "magnetic_order": "ferromagnetic", "kind_of_order_is_decided_in_this_method": false, "net_moment_μB_per_formula_unit": 1.0, "covalent_groups_of_non_metals_per_formula_unit": {"C10H11O2": 2}, "dimensions_of_bonding": 0, "is_polar": false, "nearest_neighbours_Å": {"H–C": 1.08, "C–O": 1.29, "C–C": 1.39, "Cu–O": 1.9}, "neighbours": {"Cu": "4 O (2 at 1.90 and 2 at 1.91 Å) [CuO₄ square, angles 84 to 96°]", "H1, H2, H3, H4, H5, H6, H7, H8, H9, H10 and H11": "1 C at 1.08 to 1.10 Å", "C1, C2, C6 and C9": "1 H at 1.08 to 1.09 Å and 2 C at 1.39 to 1.40 Å (C–C–C 128 to 132°)", "C3": "1 H at 1.10 Å and 3 C (1 at 1.52 and 2 at 1.53 Å)", "C4 and C7": "3 H at 1.09 Å and 1 C at 1.53 Å", "C5": "3 C (1 at 1.39, 1 at 1.40 and 1 at 1.52 Å)", "C8 and C10": "1 O at 1.29 Å and 2 C at 1.40 to 1.46 Å", "O1 and O2": "1 C at 1.29 Å and 1 Cu at 1.90 to 1.91 Å (C–O–Cu 113°)"}, "lowest_mixture_of_other_formulas": [{"formula": "CH4", "space_group": "I-43m", "share_of_atoms": 0.372, "formation_energy_eV_per_atom": -0.258, "structure_is_from": "the Materials Project"}, {"formula": "C", "share_of_atoms": 0.351}, {"formula": "H2O", "space_group": "R-3", "share_of_atoms": 0.255, "formation_energy_eV_per_atom": -1.067, "structure_is_from": "the Materials Project"}, {"formula": "Cu", "share_of_atoms": 0.021}], "energy_above_that_mixture_meV_per_atom": 184}, "measured": ["Measured at 298 K: a = 5.155 Å, b = 6.987 Å, c = 13.910 Å, α = 77.75°, β = 84.25° and γ = 70.51° (Arvanitis et al., Acta Crystallographica C, 2004; COD 2013781). The relaxed volume is 8.4% smaller. In the measured cell, the relaxed fractional coordinates put every atom but H within 0.20 Å of its measured place, and every H within 0.39 Å. A measured place of H is often rough, above all where it was found with X-rays, which hardly see H and put it too near the atom that it is bonded to.", "Measured: volume 9.38 Å³/atom (200 K, diffraction).", "Measured: volume 9.81 Å³/atom (298 K, diffraction)."], "structure": {"cell": {"a": 4.944, "b": 6.943, "c": 13.443, "alpha": 77.75, "beta": 85.51, "gamma": 69.62}, "sites": [["Cu", "1a", 0, 0, 0], ["H", "2i", 0.1042, 0.1134, 0.6183], ["H", "2i", 0.08, 0.6071, 0.2728], ["H", "2i", 0.1746, 0.5304, 0.836], ["H", "2i", 0.0772, 0.5096, 0.4062], ["H", "2i", 0.2039, 0.8076, 0.7073], ["H", "2i", 0.196, 0.4877, 0.0501], ["H", "2i", 0.2283, 0.711, 0.5267], ["H", "2i", 0.2679, 0.9558, 0.4729], ["H", "2i", 0.4033, 0.5049, 0.3429], ["H", "2i", 0.4094, 0.2795, 0.7412], ["H", "2i", 0.4727, 0.2789, 0.5527], ["C", "2i", -0.0056, 0.1617, 0.2482], ["C", "2i", 0.0114, 0.3261, 0.1714], ["C", "2i", 0.1257, 0.815, 0.3656], ["C", "2i", 0.1738, 0.5969, 0.3452], ["C", "2i", 0.1978, 0.9611, 0.2746], ["C", "2i", 0.2283, 0.3379, 0.101], ["C", "2i", 0.2969, 0.8006, 0.4587], ["C", "2i", 0.4031, 0.0319, 0.857], ["C", "2i", 0.4623, 0.8816, 0.2274], ["C", "2i", 0.5129, 0.8179, 0.9166], ["O", "2i", 0.1565, 0.147, 0.8868], ["O", "2i", 0.3499, 0.7748, 0.9913]], "relaxed_in": "r²SCAN+rVV10", "before_relaxation": {"source": "a measured one from the Crystallography Open Database", "space_group": "P-1", "cell": {"a": 5.155, "b": 6.987, "c": 13.91, "alpha": 77.75, "beta": 84.25, "gamma": 70.51}, "sites": [["Cu", "1a", 0, 0, 0], ["H", "2i", 0.046, 0.1193, 0.624], ["H", "2i", 0.0998, 0.6121, 0.2845], ["H", "2i", 0.1036, 0.5642, 0.8367], ["H", "2i", 0.1133, 0.5291, 0.3984], ["H", "2i", 0.1307, 0.8162, 0.7187], ["H", "2i", 0.2223, 0.4539, 0.0549], ["H", "2i", 0.2544, 0.7313, 0.5053], ["H", "2i", 0.274, 0.9509, 0.4581], ["H", "2i", 0.3835, 0.5308, 0.336], ["H", "2i", 0.425, 0.2501, 0.7494], ["H", "2i", 0.4961, 0.2477, 0.5656], ["C", "2i", 0.0311, 0.1567, 0.2429], ["C", "2i", 0.0483, 0.3164, 0.1675], ["C", "2i", 0.1498, 0.8192, 0.3598], ["C", "2i", 0.1903, 0.6028, 0.3431], ["C", "2i", 0.221, 0.9614, 0.2696], ["C", "2i", 0.254, 0.3271, 0.0977], ["C", "2i", 0.3104, 0.8128, 0.4476], ["C", "2i", 0.3933, 0.0318, 0.86], ["C", "2i", 0.4746, 0.8841, 0.2219], ["C", "2i", 0.4956, 0.8238, 0.9189], ["O", "2i", 0.155, 0.1439, 0.8888], ["O", "2i", 0.3359, 0.7814, 0.9917]]}}, "notes_on_the_results": {"notes": ["DFT reaches this structure both by itself and after a learned potential has taken the relaxation's first steps. No distortion of lower symmetry was looked for, except any that an order of spins or orbitals brings, so the crystal may be unstable against one.", "Another state ties with parallel spins, which are shown by convention.", "The lowest orders that were compared lie within 1 meV per magnetic atom of each other, so in this method the crystal would order only below about 10 K, if at all, unless other pairs of spins couple more strongly.", "Its volume ends 8% smaller than in the measured structure from which it began. The calculation leaves out thermal and zero-point expansion.", "The strongest bonds, judged by their lengths, form separate CuH₂₂C₂₀O₄ groups, and the shortest contact between those is H–H at 2.28 Å. Between atoms other than H it is C–O at 3.19 Å.", "The magnetic order is undecided, since the lowest states are too close to rank with confidence.", "The band gap is indirect, from a point near k = (0.36, 0.03, 0.21) to the zone-boundary point k = (0.5, 0.5, 0.5). Both edges of the gap belong to the minority spin. The least direct gap within one spin lies at a point near k = (0.39, 0.22, 0.42). Here k is in the reciprocal axes of the conventional cell."]}, "run_times": {"relaxation_and_ground_state": ["The learned potential PET-MAD, first guess at the structure, which DFT may not use (47 atoms): 32 s on 4 vCPUs (AMD EPYC).", "r²SCAN+rVV10 single point, 17 runs: from 6 s (47 atoms, 18 k-points, light settings) to 13 s (47 atoms, 24 k-points, spin-polarised) on 16 vCPUs (AMD EPYC), summing to 2.9 min.", "r²SCAN+rVV10 relaxation, 6 runs (spin-polarised): from 12 s (47 atoms, 24 k-points, 2 steps) to 51 s (94 atoms, 56 k-points, 2 steps) on 16 vCPUs (AMD EPYC), summing to 3.5 min.", "r²SCAN+rVV10 single point with band energies, 2 runs (47 atoms, 112 k-points, spin-polarised): 59 s (bands at 60 k-points) and 71 s (bands at 106 k-points) on 16 vCPUs (AMD EPYC).", "Together these used 2.3 vCPU-hours."]}}